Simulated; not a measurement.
{"film": "amorphous In–Ga–Zn oxide (In:Ga:Zn = 5:1:6)", "defect": "an oxygen vacancy", "method": "Plane-wave PAW DFT in VASP 6.6.1, with the potentials In_d, Ga_d_GW, Zn, O and H, at 450 eV, in a periodic amorphous cell of about 72 metal atoms, made self-consistent at the one k-point (¼, ¼, ¼). Each run begins with a rough one in PBEsol, which in a charged cell gives a BRMIX warning, as it starts from neutral atoms. Every run is a single point at a structure that r²SCAN relaxed in our DFT code, in a cell that a learned potential had quenched. A defect's structure is a minimum from a search about one site. It needn't be the lowest there, nor its charge the stable one. The cell has one defect for about 100 O, and a uniform background cancels any charge. Its O are matched to the perfect film's by the least movement, which also names any vacant site, and a distance from the defect is from the nearest of that site and its H. The O K edge is the absorption of X-rays by one O's 1s electron, in the dipole approximation, as the mean of three polarisations. The cell is made self-consistent, without spin, with a whole 1s electron or half of one taken from that O and from the cell, in the meta-GGA r²SCAN or LAK. With that density held, the empty levels are found at four special k-points. A line's energy is its level, plus the cost in total energy of the whole hole in the same functional, plus one constant for each method, which puts crystalline ZnO's highest peak at 537.6 eV, the median of seven published spectra, which span 1.1 eV. Lines are Gaussians, 1 eV wide at half height, and there are no vibrations or excitations of a second electron. Everything is for 528 to 548 eV. The edge is where the cross-section first reaches 0.25 Mb, the mean energy is weighted by it, and a peak is a maximum that stands out by 3% of the highest. An initial-state shift is the depth of r²SCAN's 1s level with no hole, less the mean in the perfect cell. For that, the levels of the half of the atoms that lie furthest from the defect are aligned with the perfect cell's. The O is the hydroxyl's, or at a vacancy the one within 4 Å whose level the vacancy changes most, up or down. It's compared with the O at the same site of the perfect film. A film's spectrum would be the mean over all its O. In, Ga and Zn count as bonded to O within 2.65, 2.35 and 2.5 Å, and to H within 2.45, 2.2 and 2.25, and H to O within 1.3.", "film's_making": "The film is modelled by 7 cubic, periodic and stoichiometric cells of 162 atoms, with no surface and no hydrogen of their own. A learned potential cooled each from a melt, at 10 K/ps from 1,900 to 700 K, at no pressure. 1 more of this film's cells was dropped for beginning to crystallise. r²SCAN relaxed the cells to zero pressure, though a cube keeps a shear stress of about 1 GPa, and aged them: it put a vacancy (neutral, and +2) or a proton at each O, or a hydride beside each metal atom, relaxed, undid that and relaxed again, and kept any form that was over 0.04 eV lower with no O–O or metal–metal bond. A wider search can still find lower ones. A sputtered or ALD film isn't made so, and its structure may differ.", "known_errors": "At three sites in r²SCAN with a whole hole, a 3×3×3 mesh in place of the four k-points changed the cross-section by 1% on average, and moved the edge and peaks by at most 0.1 eV, though a faint peak can come or go. No larger cell was tried, and no second code has repeated a spectrum.", "lab_check": "Six measured peaks of crystalline β-Ga₂O₃, In₂O₃ and Mg(OH)₂ were compared with our nearest ones. On the scale that we had fixed beforehand, from the highest peaks of ZnO and MgO, r²SCAN's with a whole hole were 1.0 eV off on average, or 30% of the peaks' spacing, which misses our bar of 15%. That matched different peaks of MgO, so after seeing the spectra we set the scale here on ZnO alone. On it the miss is 0.5 eV (15%) with a whole hole in either functional, which is no fresh test. Half a hole does as well on the oxides, but gives no separate first peak in the hydroxide. The heights weren't checked, and we found no measured spectrum of a film like these or of a defect.", "series": "O K edges: oxygen vacancies in amorphous In–Ga–Zn oxide (In:Ga:Zn = 5:1:6)", "cell": {"name": "cell 1, site 137", "atoms_with_no_defect": "In30 Ga6 Zn36 O90", "side_Å": 12.66, "film's_density_g/cm³": 6.14}, "charge": "0", "metals_about_the_vacant_site_in_the_perfect_film": "InZn3", "atoms_within_4_Å_of_the_defect_or_described_below,_by_their_numbers_in_this_cell,_xyz_in_Å": "the vacant site: 0.00 0.00 0.00; In 18: -0.23 0.69 -1.34; Zn 70: 0.80 0.88 0.99; Zn 71: 1.59 -1.73 0.29; O 96: -0.56 -1.20 -2.30; O 127: 1.92 -0.48 1.78; O 117: -2.36 0.87 -1.01; O 97: -0.36 0.96 2.70; Zn 67: -1.92 0.00 2.22; O 140: 0.23 -3.15 0.15; O 121: 2.50 -1.54 -1.40; O 131: 1.02 2.84 1.30; O 75: 0.40 2.73 -1.83; O 89: -2.74 -1.43 1.29; O 78: 2.91 1.57 -0.58; In 9: -3.29 -0.98 -0.81; O 145: 1.38 0.59 -3.19; Zn 58: 1.36 -1.36 -3.07; In 28: -1.59 -3.20 1.16; O 112: -2.84 1.76 1.76; Ga 35: 0.65 3.78 -0.25; In 19: -1.14 2.98 2.24; In 5: -0.84 -3.33 -1.88; Zn 60: -3.01 2.57 -0.28", "about_this_form": ["In r²SCAN this form's highest filled level lies over the conduction edge or within 0.3 eV of it, so in a larger cell the band may take its electrons."], "O": "atom 97", "is": "the most changed O within 4 Å", "neighbours_(and_how_many_O_each_metal_has)": "Zn at 1.89 Å (4 O), Zn at 1.91 Å (4 O), Zn at 2.07 Å (3 O), In at 2.21 Å (7 O)", "from_the_defect_Å": 2.88, "in_the_perfect_film": "Zn at 1.88 Å (4 O), Zn at 2.00 Å (5 O), In at 2.13 Å (7 O), Zn at 2.32 Å (5 O)", "moved_from_there_Å": 0.1, "initial-state_shift_in_r²SCAN_eV": 0.04, "of_which_the_change_from_the_perfect_film_eV": 0.71, "absorption_in_the_perfect_film": {"cross-section_in_Mb_at_every_0.5_eV_from_528_eV": {"r²SCAN, whole hole": "0.00 0.00 0.00 0.00 0.01 0.05 0.11 0.21 0.36 0.56 0.79 0.93 0.91 0.88 0.88 0.76 0.62 0.59 0.58 0.54 0.58 0.68 0.75 0.74 0.66 0.56 0.50 0.51 0.53 0.49 0.43 0.39 0.35 0.30 0.30 0.33 0.35 0.35 0.37 0.40 0.42", "r²SCAN, half a hole": "0.00 0.00 0.01 0.02 0.05 0.09 0.16 0.25 0.38 0.55 0.75 0.85 0.85 0.95 1.05 0.92 0.76 0.71 0.64 0.65 0.72 0.80 0.87 0.87 0.79 0.72 0.68 0.67 0.65 0.60 0.55 0.47 0.38 0.36 0.39 0.40 0.39 0.40 0.42 0.45 0.50", "LAK, whole hole": "0.00 0.00 0.00 0.00 0.02 0.05 0.12 0.22 0.38 0.61 0.84 0.94 0.89 0.83 0.82 0.71 0.59 0.57 0.55 0.51 0.56 0.65 0.71 0.70 0.63 0.54 0.48 0.49 0.52 0.48 0.42 0.38 0.34 0.30 0.30 0.33 0.35 0.36 0.37 0.39 0.42"}, "peaks_in_eV_(and_Mb)": {"r²SCAN, whole hole": "533.6 (0.94), 539.2 (0.76), 541.9 (0.53)", "r²SCAN, half a hole": "534.9 (1.05), 539.2 (0.88)", "LAK, whole hole": "533.5 (0.94), 539.2 (0.72), 542.0 (0.52)"}, "edge_eV": {"r²SCAN, whole hole": 531.65, "r²SCAN, half a hole": 531.5, "LAK, whole hole": 531.61}, "mean_energy_eV": {"r²SCAN, whole hole": 538.56, "r²SCAN, half a hole": 538.75, "LAK, whole hole": 538.53}}, "absorption_with_the_defect": {"cross-section_in_Mb_at_every_0.5_eV_from_528_eV": {"r²SCAN, whole hole": "0.00 0.00 0.00 0.00 0.00 0.02 0.05 0.11 0.21 0.35 0.59 0.92 1.10 1.02 0.86 0.81 0.76 0.66 0.64 0.66 0.66 0.67 0.71 0.69 0.66 0.59 0.47 0.40 0.38 0.38 0.39 0.39 0.43 0.45 0.41 0.39 0.41 0.43 0.41 0.39 0.41", "r²SCAN, half a hole": "0.00 0.00 0.00 0.01 0.03 0.06 0.09 0.16 0.24 0.37 0.61 0.88 0.99 0.94 0.94 1.00 0.94 0.82 0.76 0.74 0.77 0.85 0.85 0.83 0.82 0.70 0.57 0.52 0.49 0.49 0.47 0.49 0.50 0.48 0.45 0.47 0.50 0.47 0.44 0.46 0.50", "LAK, whole hole": "0.00 0.00 0.00 0.00 0.01 0.03 0.06 0.12 0.22 0.38 0.63 0.96 1.11 0.97 0.80 0.76 0.71 0.61 0.60 0.62 0.62 0.64 0.68 0.66 0.63 0.57 0.45 0.38 0.36 0.37 0.38 0.38 0.42 0.44 0.40 0.38 0.40 0.42 0.40 0.39 0.41"}, "peaks_in_eV_(and_Mb)": {"r²SCAN, whole hole": "534.0 (1.11), 539.1 (0.71), 544.4 (0.45), 546.5 (0.43)", "r²SCAN, half a hole": "534.0 (0.99), 535.5 (1.00), 538.7 (0.86), 546.0 (0.50)", "LAK, whole hole": "534.0 (1.11), 539.1 (0.68), 544.4 (0.44)"}, "edge_eV": {"r²SCAN, whole hole": 532.17, "r²SCAN, half a hole": 532.03, "LAK, whole hole": 532.09}, "mean_energy_eV": {"r²SCAN, whole hole": 538.81, "r²SCAN, half a hole": 538.96, "LAK, whole hole": 538.76}}, "change_from_the_perfect_film_eV": {"edge": {"r²SCAN, whole hole": 0.51, "r²SCAN, half a hole": 0.53, "LAK, whole hole": 0.49}, "mean energy": {"r²SCAN, whole hole": 0.25, "r²SCAN, half a hole": 0.22, "LAK, whole hole": 0.24}}, "run_times": ["r²SCAN ground state, with core levels and field gradients, in VASP, 2 runs (161 to 162 atoms): 499 to 756 s each on 16 vCPUs (AMD EPYC, Intel Xeon).", "r²SCAN single point with a core hole, and its absorption at that density, in VASP, 2 runs (161 to 162 atoms): 2,175 to 2,853 s each on 16 vCPUs (AMD EPYC).", "r²SCAN single point with half a core hole, and its absorption at that density, in VASP, 2 runs (161 to 162 atoms): 1,881 to 1,992 s each on 16 vCPUs (AMD EPYC).", "LAK single point with a core hole, and its absorption at that density, in VASP, 2 runs (161 to 162 atoms): 2,093 to 2,310 s each on 16 vCPUs (AMD EPYC, Intel Xeon).", "LAK ground state, with core levels and field gradients, in VASP, 2 runs (161 to 162 atoms): 500 to 573 s each on 16 vCPUs (AMD EPYC, Intel Xeon)."]}